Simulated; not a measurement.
{"material": "amorphous Sc₀.₉Nd₀.₁O₁.₂₉N₀.₁₄ on GaN", "family": "amorphous insulators on GaN and silicon carbide", "design": {"channel": "GaN", "host": "Sc", "guest": "Nd", "share": 0.1, "nitrogen": 0.1}, "what": "band alignment of amorphous Sc₀.₉Nd₀.₁O₁.₂₉N₀.₁₄ on GaN(0001)", "method": "The line-up is the mean of 10 stacks in r²SCAN, and the insulator's edges are the median of 6 vibrating cells in dielectric-dependent PBE0. All were quenched with the learned potential PET-MAD. The channel's edges are HSE06's, with spin–orbit coupling. The code is our DFT code, but for the channel's lattice and spin–orbit shift and the permittivity, which are VASP's. The interfaces are abrupt, with no interlayer. A stack has a gap if r²SCAN gives it over 0.3 eV at its one k-point. The others are averaged in, and the barriers are unsound if they are the majority. The optical permittivity is from r²SCAN in VASP.", "check_against_measurements": {"summary": "Barriers for holes were compared with 18 photoemission values from three groups, mostly of simple oxides on GaN. A change of insulator within one group's values was 0.63 eV off, against 1.03 eV for predicting no change, but among the metal oxides alone it was hardly better than predicting no change. Barriers for electrons failed the same check (1.6 eV off, no better than no change), and oxynitrides, the interface's own dipole and the other properties are unchecked.", "properties": {"barrier for holes": {"bar": "missed, with an error in a change of 0.63 eV, where 0.5 was allowed and predicting no change gives 1.03", "least_change_taken_as_resolved": "0.65 eV"}}, "failed": {"barrier for electrons": "an error in a change of 1.63 eV, against a bar of 0.50 and 1.60 for predicting no change"}}, "known_limit": "Against 12 measured cases on GaN and SiC, ten of this method's conduction edges were within about 0.8 eV, as often high as low. MgO's was about 3 eV too low, and that of an oxide of Al and Ti 1.5 eV too high. So a change in the barrier for electrons between insulators was no better than predicting none. Where our DFT code holds a lanthanide's 4f shell in the core, it uses pslibrary's PAW files with an added f projector. That projector was set by agreement with VASP, so a repeat in VASP isn't wholly independent.", "caveats": ["The learned potential treated Nd as La. DFT has Nd with its 4f shell in the core, so the edges leave out any 4f levels.", "By our own rule, a cell is partly crystallised if its cations' strongest Bragg peak is over half a perfect crystal's. Glassy ones have 0.15 to 0.4 of it, and some lie between.", "The hybrid's gaps of these glasses can miss those of real films by about 2 eV either way. Silica's is 9.9 eV against a measured 8.9 (Afanas'ev and Stesmans, 2000), and MgO's barriers on GaN are 2.3 eV for holes and 0.1 for electrons, against a measured 1.2 and 2.8 (Supardan and colleagues, 2019)."], "percent_of_stacks_with_a_gap": 90.0, "channel_gap_ev": 3.154, "values": {"electron_barrier_ev": 1.657, "hole_barrier_ev": -0.06, "insulator_gap_ev": 4.751}, "standard_errors_of_sampling": {"electron_barrier_ev": 0.091, "hole_barrier_ev": 0.086, "insulator_gap_ev": 0.066}, "partly_crystallised_but_counted_with_the_rest": {"stacks": "3 of 10", "cells_of_the_glass": "0 of 6"}, "definitions": "The barrier for holes is the channel's valence edge less the insulator's, and that for electrons is the insulator's conduction edge less the channel's. By our own rule, the glass's valence edge passes over one filled level for every 20 anions, which in oxides usually puts it 0.2 to 0.7 eV under the highest, and with nitrogen can put it further. Its conduction edge passes over up to as many empty levels that are spread over fewer than ten atoms.", "run_times": ["r²SCAN and HSE06 on the channel's crystal in our DFT code (4 atoms): 11 s on 16 vCPUs (Intel Xeon).", "melt, quench and vibrations of the glass with PET-MAD, 6 runs (102 atoms): 1,463 to 1,666 s each on 4 vCPUs (AMD EPYC, Intel Xeon).", "r²SCAN relaxation of the glass in our DFT code, 6 runs (102 atoms): 196 to 900 s each on 16 vCPUs (AMD EPYC, Intel Xeon).", "levels of the glass in our DFT code, once with HSE06 and twice with dielectric-dependent PBE0, 6 runs (102 atoms): 392 to 574 s each on 16 vCPUs (Intel Xeon).", "melt and quench of the insulator on the channel with PET-MAD, 10 runs (293 atoms): 1,364 to 2,075 s each on 16 vCPUs (AMD EPYC).", "r²SCAN relaxation of the stack in our DFT code, 10 runs (383 atoms): 501 to 1,733 s each on 16 vCPUs (Intel Xeon)."]}